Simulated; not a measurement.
{"formula": "MnBrCl", "space_group": "C2/m", "property": "magnetocrystalline anisotropy and orbital moments", "method": {"name": "r²SCAN with spin–orbit coupling, in the projected form, by second variation", "program": "dft", "known_error": "On insulators with first-row d³ or high-spin d⁵ ions in our tests, it missed the measured anisotropy by up to 0.35 meV per magnetic atom. On eight of those in the DFT code, second variation missed by up to 0.13 meV, which was half of that crystal's measured value, and gave the wrong sign for one with a tiny anisotropy. r²SCAN has no unique form for spins that can tilt. On 60 random magnets with small cells, in the DFT code but with older PAW data and coarser k-meshes, the spin–orbit part in its multicollinear form, which we trust less, differed from the projected form's by a median of 21%, and had the other sign for 6. In the projected form, second variation came within 10% of self-consistent runs for 56 of the 58 of those that had both."}, "notes": ["The anisotropy is for 0 K, and includes the dipolar energy. We haven't tested the orbital moments against measurements.", "The remaining notes are on the crystal's structure and ground state.", "In our tests on five chlorides and bromides, the gap in r²SCAN with a U was up to 1.5 eV too narrow.", "r²SCAN+U+rVV10 can choose the wrong magnetic order, or give one to a crystal that really has none."], "caution": "Some of these results are doubtful; see the notes after them.", "structure": {"cell": {"a": 13.605, "b": 3.78, "c": 6.514, "beta": 116.74}, "sites": [["Mn", "4i", 0.2497, 0, 0.2465], ["Br", "4i", 0.378, 0, 0.7022], ["Cl", "4i", 0.1383, 0, 0.8093]], "relaxed_in": "r²SCAN+U+rVV10 (U = 1.7 eV on Mn)", "starting_structure": "a calculated one from the Alexandria database"}, "values": {"anisotropy_constant_MJ_per_m3": 0.13, "anisotropy_energy_meV_per_magnetic_atom": 0.06, "easy_axis": "b", "hard_axis": "[−0.22 0 1]", "direction_is_clear_of_the_known_error": false, "orbital_moments_μB": {"spins along b": {"Mn": 0.009}, "spins along [0.64 0 1]": {"Mn": 0.009}}}, "ground_state": {"method": "r²SCAN+U+rVV10", "program": "dft", "energy_above_hull_meV_per_atom": 2, "magnetic_order": "antiferromagnetic"}, "notes_on_the_results": {"notes": ["In the calculated order, spins are parallel out to 3.78 Å, and opposed in all of the Mn–Mn pairs at 3.80 Å. The real crystal's pattern can be another.", "Spin–orbit coupling is added to the collinear state by second variation. In r²SCAN the spin moments within atomic spheres are Mn ±4.46, Cl ±0.09 μB. This calculation leaves out the U, so its moments and gap differ from the ground state's. Without spin–orbit coupling, and on a rough k-mesh, the gap is about 2.9 eV.", "The easiest direction comes out as b. Spins along [0.64 0 1] cost 0.060 meV per magnetic atom more, and along [−0.22 0 1], the hardest, 0.104. The barrier between the first two is K = 0.128 MJ/m³. In our tests on insulators semilocal functionals have missed by as much as this K, so which direction is easiest is in some doubt.", "In meV per magnetic atom, the energy along [0.64 0 1] less that along b is made of −0.007 from spin–orbit coupling in second variation and +0.067 from the dipolar fields between the atoms (without a sample's shape). Half the change in each element's spin–orbit energy is Mn +0.000, Br −0.001, Cl −0.006. That splits what two elements cause together equally between them, and would add up to the first part if second order were exact.", "Orbital moments are means over a site's atoms, projected on orthogonalised (Löwdin) atomic orbitals, in second variation, and positive where parallel to the atom's spin.", "The dipolar part is summed over the spin density of the run without spin–orbit coupling. It leaves out each atom's field on itself, taking an atom to be all the points that lie nearest to it. With touching spheres as the atoms, it would be +0.066 meV per magnetic atom, in place of +0.067.", "In its projected form, r²SCAN sees the spin density only along the direction that is being tested, so a tilt of the spins away from that direction has no exchange field.", "The finest k-mesh has 288 points, with a smearing of 0.05 eV. The directions are compared by their free energies at that smearing. The PAW data and the cutoff, of 528 eV, are the defaults of the DFT code."]}, "run_times": {"this_property": ["r²SCAN single point (12 atoms, 36 k-points, spin-polarised): 12 s on 4 vCPUs (Intel Xeon).", "NumPy and SciPy, dipolar sum over the spin density: 6 s on 4 vCPUs (Intel Xeon).", "r²SCAN single point with force-theorem magnetic anisotropy, continued from the converged state, 2 runs (12 atoms, 36 k-points, spin-polarised): 47 s and 2.2 min (288-point k-mesh for the non-self-consistent bands) on 4 vCPUs (Intel Xeon).", "Together these used 13 vCPU-minutes."]}}